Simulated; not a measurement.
{"film": "MoSi2", "face": "tetragonal MoSi₂(112)", "precursor": "Mo((CH3)3CN)2(N(CH3)2)2", "co_reactants": ["SiH2I2"], "about": "A calculated cycle of thermal atomic layer deposition (ALD), in growth on one face of the film itself, so it says nothing of nucleation on another material. Its values are calculated, and use a measurement only where they say so. The precursor and the process may never have been tried, and volatility wasn't calculated. * marks an adsorbed species, (g) a gas and (s) a solid. Formulas show which atoms are joined, and no multiple bonds.", "caveat": "In rev-vdW-DF2's tests of this slab with Cl, CO and an adatom, a finer k-mesh than the energies' moved an energy of adsorption by up to 0.02 eV (1.8%), a wider cell (where the site was the same) by 0.03 eV (2.3%), and more held layers by 0.09 eV (7.4%), where the percentages are of those energies' mean size. Its outer atoms shift off their symmetric places, in patterns that lie within 0.02 eV a cell of one another. The film is taken to be this form of the crystal, though it may grow in another, or be amorphous.", "series": ["Thermal ALD on tetragonal MoSi₂(112) with SiH2I2, in which the metal's precursor changes", "Thermal ALD on tetragonal MoSi₂(112) from Mo((CH3)3CN)2(N(CH3)2)2, in which the co-reactant changes", "Thermal ALD from Mo((CH3)3CN)2(N(CH3)2)2 and SiH2I2, in which the film or its face changes"], "conditions": "Mo((CH3)3CN)2(N(CH3)2)2 at 10 Pa for 2 s, then SiH2I2 at 100 Pa for 10 s, each followed by 5 s in vacuum.", "method": {"slab": "The slab was cut from the crystal at rev-vdW-DF2's lattice (a = 3.215, c = 7.867 Å), and is 8.3 Å thick, with its lowest 57% of atoms held and Si outermost. In rev-vdW-DF2 it had the lowest surface energy of 19 endings of 9 low-index faces that aren't polar, each in its smallest cell, at chemical potentials midway between those of the film's equilibria with its two neighbouring solids.", "dft": "Plane-wave PAW DFT in our DFT code. Each adsorbed fragment and each step was calculated alone on a slab about 11 to 14 Å wide. Learned potentials proposed poses and paths, and rev-vdW-DF2 gave the structures and the adsorbates' harmonic vibrations. r²SCAN+rVV10, optB88-vdW and RPBE are single points on those. optB88-vdW is close kin to rev-vdW-DF2, so their agreement shows little. RPBE has no dispersion, and can leave a molecule unbound on those structures, which acts as a false barrier to its landing, so its kinetics means little for bulky precursors.", "network": "The steps were listed by rule: the loss of each ligand, the scissions of small fragments, chosen transfers of H and of ligands, and the ways to volatile products. A step outside that list may be faster. A metal complex or silane that any of our cycles doses is taken only in the pose in which it lands, even where a step makes it on the face. Some have a form that is lower by 0.2 to about 2 eV, so such a step can be far too slow. A larger ligand breaks down only by the one or two routes that a rough search with the learned potential PET-MAD found easiest, and takes H in one order. That choice matters: for one Ru precursor, adding other cycles' carbon fragments cut the growth 7 to 600 times, and the precursor's own deposition thousands of times.", "rates": "Harmonic transition-state theory, on the adsorbates' own modes less a saddle's lowest, with those under 50 cm⁻¹ raised to that, and ideal gases with their full entropy. There's no tunnelling, and equivalent paths count once. Diffusion and a molecule's landing in its adsorbed state are assumed to have no barrier. An atom joins or leaves a solid, with no barrier, as a bare adatom. On a flat face a lone one usually lies well above the solid, so the last ligand may leave more easily at a real step or island. A metal atom can also do so with one of the face's O, as at a kink, and in a further run with one halogen. Either can give etching, which may or may not be real. Where DFT's layers of a compound film's own elements, or of Al or Zn, gather into islands, atoms also pass straight between those and the solids, which can speed etching as well as growth, though a step's values are a lone adatom's. Other atoms first have to leave theirs.", "simulation": "Our own mean-field rate equations, with 15 sites a nm² and nothing fitted to measurements, ran from the clean face for up to 100 cycles. Residues can go on building up for thousands, so even a growth that isn't marked as still changing may later fall, or stop. By-products never return, one with a metal, Si or B but no C or H leaves no faster than its vapour pressure in that functional allows (where it isn't also a reactant, and the calculated solids and 100 Pa of O2 can make it up; RPBE's is often many powers of ten above the others', and can give false etching), and the face keeps its structure. In a cycle, residues stay on top and block the face, and a solid that their chemical potentials favour is only noted. The precursor was also run by itself, on the steps that all its cycles on this face share, and once more with its metal's carbides, nitrides, oxides and phosphides free to grow and one atomic layer of the film within reach. Any carbon of its own can also become graphite, with no barrier, in a third such run, and in no other. In those three its own O, and its N except on a nitride, are crowded as its other fragments are. No other solid has a surface of its own, so the model can miss the growth of an oxide that ends a real window. The cycles ended sooner only where they repeated exactly, or were very slow to integrate. Any others are marked as still changing if their deposit varied by over 5% plus 0.005 atoms a nm² in the last 30, unless they swing. A swing's mean can depend on the time steps. The metal and each calculated compound of the film's two elements can grow, with no barrier to nucleation or to mixing, though a bare metal atom reaches a compound only through its pure solid, and one atomic layer of the earlier film can react in each cycle, or in the whole of a reactant's run by itself. Many windows rest on that depth. Si or B that nothing takes up stays adsorbed, so its dose limits itself by assumption. Bare foreign adatoms that are under 1e-20 a site name no solid, unless the face also holds islands of them, or bare carbon chains.", "crowding": "A fragment's binding weakens as in DFT's layers of it, or of one with the same two or more atoms other than H, and steeply beyond the densest, which a small cell can make too sharp for a large ligand. Any other, and NH3, is raised by the layer's spreading pressure times its van der Waals footprint, and if it's volatile by at most its binding. Any attraction in DFT's layers is left out, unless single atoms gather into islands. A gas with a calculated vapour pressure counts as volatile above 1e-4 Pa, a sharp switch that can itself start or stop the growth. Only this cycle's own layers lend their curves, so another cycle on this face may crowd the same fragment differently. A molecule that may lie on top of the layer takes almost no room, so one that evaporates slowly can pile up past a layer. A metal complex's saddle is raised as its reactants are, and any other by the mean of its two sides. There are no hydrogen bonds between unlike species, so NH3 and H2O are hindered too much. In 5678 of our rev-vdW-DF2 calculations of a fragment or a saddle in a layer of another, made after this rule was chosen, the mean rise was 0.52 eV, and 0.80 eV by this rule, whose mean error was 0.50 eV (77% of the rises' mean size). 40% of those layers were of O, CO, Cl or F, and 75% on pure metals. A full layer can jam, since a step's products need their whole size in it, which can give a false lack of growth. Growth can be very sensitive to those sizes: making one residue 7% smaller cut one cycle's a hundredfold, and giving fragments that differ only in H their own sizes, in place of one, moved some onsets by over 200 K, in several functionals alike. The model also assumes that H crowds only H, that bare metal atoms crowd only each other, that a co-reactant's own O, N, halogen, Si, B, Al or Zn species crowd only each other (but for O beside a halide or oxide precursor), and that all the rest crowd each other. In DFT's layers those groups do crowd each other. The assumption stands in for a real layer's defects and for reactions on top of it, so the groups' amounts can add up to more than a real face holds. One further run has a single group. Where a layer was calculated in two cells, and its lone fragment binds more strongly in the wider one than in the narrower, that gain is left out, as is any smaller repulsion."}, "checks_against_measurements": ["This model missed our pass mark against published processes (70% of each outcome right, and temperatures within 50 K, better than guessing their median and 75% in order). So did an earlier version, whose cases guided its changes. It ran at its own doses, on flat faces, and is fitted to no case, but wasn't built blind to any. Growth counted, self-limited or not, at any temperature that the paper tried, unless one foreign solid stayed favoured. The figures are rev-vdW-DF2's. Its new cases are too few for a pass. Of 6 processes that grew the metal, it grew it in 3, but all of those are just old cases with one more dose. In 6 that grew an oxide or a nitride, it grew no metal, but nothing else either. For 7 precursors, its temperatures of decomposition were a mean 219 K from the published ones (42% of the absolute temperature; +162 K with its sign), or 120 K (23%; +40 K) if their carbon can become graphite, against 85 K for guessing their median. Many of the published ones are only upper bounds, and one is disputed. On the old cases, which are no test of the changes, it grew the metal in 19 of the 24 that did (RPBE in 4, and rev-vdW-DF2 in 2 if every adsorbate crowds every other), and wrongly in 3 of the 11 that didn't. It was off by 78 K (16%; +58 K) in 18 lowest reported temperatures of growth, against 47 K for guessing, and by 267 K (50%; +255 K) in 8 of decomposition, or 126 K (24%; +37 K) with graphite, against 86 K. Temperatures outside 50 to 650 °C count as those ends, and without graphite 9 of the 15 precursors didn't decompose below 650 °C. Most of the processes that grew the metal burn the ligands of Ru, Rh or Ir, and none confirms the model's growth from a chloride, or of a silicide or an aluminide.", "Against the tabulated enthalpies of 26 whole reactions of 12 precursors (halides, carbonyls and RuO₄), for each molecule of precursor, the mean absolute error was 1.57 eV (47% of the mean size) in rev-vdW-DF2, 1.59 (47%) in r²SCAN+rVV10, 1.94 (57%) in optB88-vdW and 1.76 (52%) in RPBE. Every one was too far uphill in every method, so the methods' spread doesn't show this error. VASP repeated three of them in all but RPBE, and was a further 0.05 to 0.36 eV uphill (2% to 13% of the error). In rev-vdW-DF2, 93 differences between them of over 0.3 eV (5.1 on average) were 15% off, and 95% had the right sign. So rev-vdW-DF2 missed our pass mark (0.5 eV and 15%). For 3 that burn two precursors' ligands, the mean absolute error was 5.53 eV (8.9% of the mean size) in rev-vdW-DF2, 4.46 (7.1%) in r²SCAN+rVV10, 5.67 (9.1%) in optB88-vdW and 4.88 (7.8%) in RPBE. So rev-vdW-DF2 missed our pass mark (the same).", "Against 15 barriers of small molecules on Ru, Rh, Ir and NiAl, derived from measurements (three are those of functionals that match molecular beams, one of them RPBE), the mean absolute error was 0.41 eV (46% of the mean size) in rev-vdW-DF2, 0.50 (55%) in r²SCAN+rVV10, 0.35 (39%) in optB88-vdW and 0.16 (18%) in RPBE. On average rev-vdW-DF2 put the 7 from the gas 0.56 eV (77%) too low, the 5 splittings on the surface 0.29 eV (31%) too low and the 3 recombinations 0.28 eV (22%) too high. In rev-vdW-DF2, 29 differences between them of over 0.2 eV (0.87 on average) were 58% off, and 86% had the right sign. So rev-vdW-DF2 missed our pass mark (0.2 eV and 25%, with differences under 50% off and 85% right in sign). RPBE met it. Trends between faces are barely tested. No measured case had a halogen, a precursor or a large ligand, or was on Mo or a silicide.", "Against 9 binding energies of H, O and small molecules on Ru, Rh and Ir, derived from measurements, the mean absolute error was 0.33 eV (29% of the mean size) in rev-vdW-DF2, 0.49 (43%) in r²SCAN+rVV10, 0.33 (29%) in optB88-vdW and 0.29 (25%) in RPBE. In rev-vdW-DF2, all of them were too strong. RPBE's error is mostly that of NH₃ and two alkanes, which it binds too weakly or not at all. In rev-vdW-DF2, 7 differences between them of over 0.2 eV (0.61 on average) were 25% off, and 100% had the right sign. So rev-vdW-DF2 missed our pass mark (0.2 eV and 25%, with differences under 50% off and 85% right in sign). Trends between faces are barely tested. No measured case had a halogen, a precursor or a large ligand, or was on Mo or a compound."], "this_network": {"fragments": 103, "steps": {"with a saddle": 144, "with no saddle on their lowest proposed path": 6, "with an estimated top": 4}, "layers": 18}, "how_steps_are_given": "Each functional's list is the reaction energy and the barrier (electronic, in eV), and log10 of the rate constant per second at 200, 300 and 400 °C. All are for the bare face, and count from reactants that lie apart, so crowding changes them. A rate is the constant times each reactant's coverage, and a landing's is for one site at its dose's pressure. The bonds and the prefactor are rev-vdW-DF2's, and the prefactor goes with the electronic barrier at 300 °C. The lists of fastest steps rank only scissions, chosen transfers and desorption, and not additions or most other reverse steps, which may be faster.", "cycle": {"simulation": "rev-vdW-DF2's at 400 °C", "outcome": "no growth of MoSi2, with solid Si3N4 favoured", "route": "A closed route for one unit of film, which doesn't run at any useful rate. It's pieced together from the commonest steps in any of that simulation's cycles, with a preference for taking up a co-reactant and for ordinary by-products.", "net": {"reaction": "Mo((CH3)3CN)2(N(CH3)2)2(g) + 2 SiH2I2(g) → MoSi2(s) + (CH3)3CNH2(g) + CH3C(CH2)CH3(g) + 2 CH3NCH2(g) + 1/2 H2(g) + 1/2 N2(g) + 4 HI(g)", "electronic energy, and free energy at 200, 300 and 400 °C with each gas at 1 bar, in eV": {"rev-vdW-DF2": [3.29, -1.17, -1.99, -2.81], "r²SCAN+rVV10": [3.58, -0.88, -1.7, -2.52], "optB88-vdW": [3.97, -0.49, -1.3, -2.12], "RPBE": [2.51, -1.94, -2.76, -3.58]}, "agreement": "The functionals agree on the sign at 300 °C, where they differ by up to 1.46 eV, or 75% of its mean size.", "by_other_methods": {"about": "Enthalpy at 298 K, partly from measurement. The gases and the solid's free atoms are in each method, in Gaussians, with rev-vdW-DF2's vibrations. The atoms condense by their elements' measured enthalpies of sublimation (CRC Handbook, 2000), and a compound forms from its elements in rev-vdW-DF2. It has no spin–orbit coupling, whose lowering of a heavy atom would put deposition further downhill. No rate or simulation uses it. Against the tabulated enthalpies of 12 reductions of gaseous halides and oxides by H₂, the mean absolute error was 0.46 eV (20% of the mean size) in ωB97M-V, 0.55 (23%) in ωB97M(2) and 0.35 (15%) in CCSD(T). So ωB97M-V missed our pass mark (0.5 eV and 15%). On the 26 reactions by which the slabs' methods were checked, the mean absolute error was 0.72 eV (21% of the mean size) in ωB97M-V, 0.85 (25%) in ωB97M(2) and 0.32 (9.4%) in CCSD(T). On the 3 that burn ligands, the mean absolute error was 1.68 eV (2.7% of the mean size) in ωB97M-V, 1.68 (2.7%) in ωB97M(2) and 0.32 (2.1%) in CCSD(T) (on the 1 that gave a value). No scored case had Rh or Ir.", "enthalpy_at_25_°C_eV": {"ωB97M-V": 1.26, "ωB97M(2)": 2.25}}}, "doses": [{"dose": "Mo((CH3)3CN)2(N(CH3)2)2", "sum": "Mo((CH3)3CN)2(N(CH3)2)2(g) + 2 Si* → MoSi2(s) + (CH3)3CNH2(g) + CH3C(CH2)CH3(g) + 2 CH3NCH2(g) + 1/2 H2(g) + N*", "steps": [{"step": "Mo((CH3)3CN)2(N(CH3)2)2(g) → Mo((CH3)3CN)2(N(CH3)2)2*", "rev-vdW-DF2": [-3.08, 0.0, 3.7, 3.6, 3.6], "r²SCAN+rVV10": [-3.47, 0.0, 3.7, 3.6, 3.6], "optB88-vdW": [-3.25, 0.0, 3.7, 3.6, 3.6], "RPBE": [-0.06, 0.0, -7.0, -6.8, -6.7]}, {"step": "Mo((CH3)3CN)2(N(CH3)2)2* → Mo((CH3)3CN)2(N(CH3)2)* + N(CH3)2*", "rev-vdW-DF2": [-1.5, 0.3, 9.8, 10.4, 10.8], "r²SCAN+rVV10": [-1.59, 0.36, 9.3, 9.9, 10.4], "optB88-vdW": [-1.4, 0.3, 9.8, 10.4, 10.8], "RPBE": [-1.81, 0.23, 10.6, 11.0, 11.3], "bonds_at_the_saddle": "Mo–N 3.82 Å", "log10_prefactor": 13.0}, {"step": "Mo((CH3)3CN)2(N(CH3)2)* → Mo((CH3)3CN)2* + N(CH3)2*", "rev-vdW-DF2": [-0.67, 0.38, 9.8, 10.5, 10.9], "r²SCAN+rVV10": [-0.84, 0.49, 8.6, 9.5, 10.1], "optB88-vdW": [-0.62, 0.37, 9.9, 10.6, 11.0], "RPBE": [-0.71, 0.24, 11.3, 11.7, 12.0], "bonds_at_the_saddle": "Mo–N 2.98 Å", "log10_prefactor": 13.8}, {"step": "Mo((CH3)3CN)2* → Mo((CH3)3CN)* + (CH3)3CN*", "rev-vdW-DF2": [-0.15, 1.24, -0.8, 1.5, 3.1], "r²SCAN+rVV10": [-0.09, 1.34, -1.8, 0.6, 2.4], "optB88-vdW": [-0.14, 1.24, -0.7, 1.5, 3.1], "RPBE": [-0.35, 1.39, -2.4, 0.2, 2.0], "bonds_at_the_saddle": "Mo–N 2.51 Å", "log10_prefactor": 12.4}, {"step": "Mo((CH3)3CN)* → Mo(CH3C(CH2)(CH3)N)* + H*", "rev-vdW-DF2": [-0.11, 1.04, 2.8, 4.5, 5.7], "r²SCAN+rVV10": [-0.06, 1.13, 1.9, 3.7, 5.0], "optB88-vdW": [-0.12, 1.11, 2.1, 3.9, 5.2], "RPBE": [-0.08, 1.16, 1.5, 3.5, 4.8], "bonds_at_the_saddle": "C–H 1.78 Å", "log10_prefactor": 13.7}, {"step": "Mo(CH3C(CH2)(CH3)N)* → Mo* + CH3C(CH2)(CH3)N*", "note": "Its lowest proposed path only rose, with no saddle, so the barrier is a lower bound for that path.", "rev-vdW-DF2": [-0.03, 0.88, 2.9, 4.5, 5.7], "r²SCAN+rVV10": [-0.14, 0.69, 5.0, 6.2, 7.1], "optB88-vdW": [-0.04, 0.87, 3.0, 4.6, 5.8], "RPBE": [0.33, 1.3, -1.6, 0.8, 2.5], "log10_prefactor": 12.3}, {"step": "CH3C(CH2)(CH3)N* → CH3C(CH2)CH3* + N*", "rev-vdW-DF2": [0.18, 0.8, 5.9, 7.4, 8.4], "r²SCAN+rVV10": [0.17, 0.87, 5.2, 6.8, 7.9], "optB88-vdW": [0.14, 0.74, 6.6, 7.9, 8.8], "RPBE": [0.06, 0.57, 8.4, 9.4, 10.1], "bonds_at_the_saddle": "C–N 2.62 Å", "log10_prefactor": 14.4}, {"step": "CH3C(CH2)CH3* → CH3C(CH2)CH3(g)", "rev-vdW-DF2": [1.19, 1.19, 6.0, 8.1, 9.5], "r²SCAN+rVV10": [1.34, 1.34, 4.4, 6.7, 8.4], "optB88-vdW": [1.19, 1.19, 5.9, 8.0, 9.4], "RPBE": [0.23, 0.23, 13.0, 13.1, 13.1], "log10_prefactor": 18.5}, {"step": "N(CH3)2* → CH3NCH2* + H*", "times": "2", "rev-vdW-DF2": [0.32, 1.15, 1.5, 3.4, 4.7], "r²SCAN+rVV10": [0.26, 1.2, 0.9, 2.9, 4.3], "optB88-vdW": [0.31, 1.17, 1.2, 3.1, 4.5], "RPBE": [0.48, 1.32, -0.3, 1.9, 3.4], "bonds_at_the_saddle": "C–H 1.75 Å", "log10_prefactor": 13.5}, {"step": "(CH3)3CN* + H* → (CH3)3CNH*", "rev-vdW-DF2": [0.22, 1.66, -3.6, -0.7, 1.4], "r²SCAN+rVV10": [0.21, 1.71, -4.2, -1.1, 1.1], "optB88-vdW": [0.23, 1.73, -4.3, -1.2, 1.0], "RPBE": [-0.26, 1.62, -3.2, -0.3, 1.8], "bonds_at_the_saddle": "N–H 1.59 Å", "log10_prefactor": 14.0}, {"step": "(CH3)3CNH* + H* → (CH3)3CNH2*", "rev-vdW-DF2": [0.36, 1.37, -1.2, 1.2, 3.0], "r²SCAN+rVV10": [0.4, 1.5, -2.6, 0.1, 2.0], "optB88-vdW": [0.45, 1.45, -2.1, 0.5, 2.3], "RPBE": [0.4, 1.48, -2.4, 0.3, 2.1], "bonds_at_the_saddle": "N–H 1.54 Å", "log10_prefactor": 13.3}, {"step": "(CH3)3CNH2* → (CH3)3CNH2(g)", "rev-vdW-DF2": [1.37, 1.37, 3.7, 6.0, 7.6], "r²SCAN+rVV10": [1.51, 1.51, 2.2, 4.7, 6.5], "optB88-vdW": [1.41, 1.41, 3.3, 5.6, 7.3], "RPBE": [0.55, 0.55, 12.4, 13.1, 13.1], "log10_prefactor": 18.0}, {"step": "CH3NCH2* → CH3NCH2(g)", "times": "2", "rev-vdW-DF2": [1.63, 1.63, 1.2, 4.1, 6.1], "r²SCAN+rVV10": [1.82, 1.82, -0.8, 2.5, 4.7], "optB88-vdW": [1.66, 1.66, 1.0, 3.9, 5.9], "RPBE": [0.84, 0.84, 9.7, 11.1, 12.0], "log10_prefactor": 18.5}, {"step": "2 H* → H2*", "times": "1/2", "rev-vdW-DF2": [0.98, 1.68, -3.9, -0.9, 1.2], "r²SCAN+rVV10": [1.19, 1.86, -5.8, -2.5, -0.1], "optB88-vdW": [1.0, 1.76, -4.7, -1.6, 0.6], "RPBE": [0.97, 1.75, -4.6, -1.5, 0.7], "bonds_at_the_saddle": "H–H 0.95 Å", "log10_prefactor": 13.8}, {"step": "H2* → H2(g)", "times": "1/2", "rev-vdW-DF2": [0.06, 0.06, 11.5, 11.4, 11.4], "r²SCAN+rVV10": [0.06, 0.06, 11.5, 11.5, 11.4], "optB88-vdW": [0.08, 0.08, 11.3, 11.3, 11.2], "RPBE": [-0.02, 0.0, 12.3, 12.1, 12.0], "log10_prefactor": 12.0}, {"step": "Mo* → Mo(s)", "reaction_energy_eV": {"rev-vdW-DF2": -0.7, "r²SCAN+rVV10": -0.64, "optB88-vdW": -0.71, "RPBE": -0.48}}, {"step": "1/2 Mo(s) + Si* → 1/2 MoSi2(s)", "times": "2", "reaction_energy_eV": {"rev-vdW-DF2": -0.72, "r²SCAN+rVV10": -0.85, "optB88-vdW": -0.66, "RPBE": -0.72}}]}, {"dose": "SiH2I2", "sum": "2 SiH2I2(g) + N* → 1/2 N2(g) + 4 HI(g) + 2 Si*", "steps": [{"step": "SiH2I2(g) → SiH2I2*", "times": "2", "rev-vdW-DF2": [-0.64, 0.0, 4.7, 4.6, 4.6], "r²SCAN+rVV10": [-0.65, 0.0, 4.7, 4.6, 4.6], "optB88-vdW": [-0.71, 0.0, 4.7, 4.6, 4.6], "RPBE": [0.17, 0.17, -1.6, -1.0, -0.6]}, {"step": "SiH2I2* → SiHI2* + H*", "times": "2", "rev-vdW-DF2": [-1.22, 0.23, 10.7, 11.0, 11.2], "r²SCAN+rVV10": [-1.36, 0.29, 10.0, 10.4, 10.7], "optB88-vdW": [-1.23, 0.26, 10.3, 10.7, 11.0], "RPBE": [-1.18, 0.32, 9.7, 10.2, 10.5], "bonds_at_the_saddle": "Si–H 1.58 Å", "log10_prefactor": 13.0}, {"step": "SiHI2* → SiHI* + I*", "times": "2", "rev-vdW-DF2": [-0.49, 0.01, 12.3, 12.3, 12.3], "r²SCAN+rVV10": [-0.57, 0.09, 11.4, 11.5, 11.7], "optB88-vdW": [-0.42, 0.15, 10.8, 11.0, 11.2], "RPBE": [-0.45, 0.17, 10.5, 10.8, 11.0], "bonds_at_the_saddle": "Si–I 2.75 Å", "log10_prefactor": 12.3}, {"step": "SiHI* → SiI* + H*", "times": "2", "rev-vdW-DF2": [-0.18, 0.56, 7.3, 8.3, 9.0], "r²SCAN+rVV10": [-0.2, 0.64, 6.5, 7.6, 8.4], "optB88-vdW": [-0.1, 0.61, 6.8, 7.9, 8.6], "RPBE": [-0.25, 0.59, 7.0, 8.1, 8.8], "bonds_at_the_saddle": "Si–H 2.00 Å", "log10_prefactor": 13.3}, {"step": "2 N* → N2*", "times": "1/2", "rev-vdW-DF2": [1.78, 2.81, -16.4, -11.2, -7.6], "r²SCAN+rVV10": [1.93, 3.0, -18.4, -12.9, -9.0], "optB88-vdW": [1.82, 2.87, -17.1, -11.8, -8.0], "RPBE": [1.1, 2.73, -15.5, -10.5, -6.9], "bonds_at_the_saddle": "N–N 1.85 Å", "log10_prefactor": 13.5}, {"step": "N2* → N2(g)", "times": "1/2", "rev-vdW-DF2": [0.12, 0.12, 12.1, 12.2, 12.2], "r²SCAN+rVV10": [0.12, 0.12, 12.1, 12.2, 12.2], "optB88-vdW": [0.16, 0.16, 11.7, 11.9, 11.9], "RPBE": [-0.06, 0.0, 13.0, 13.1, 13.1], "log10_prefactor": 13.3}, {"step": "SiI* + H* → HI* + Si*", "times": "4", "note": "Its top isn't a converged saddle, but is held where a learned potential's was.", "rev-vdW-DF2": [1.23, 1.25, 0.4, 2.6, 4.2], "r²SCAN+rVV10": [1.45, 1.49, -2.2, 0.5, 2.3], "optB88-vdW": [1.24, 1.3, -0.1, 2.2, 3.8], "RPBE": [1.25, 1.4, -1.3, 1.2, 3.0], "log10_prefactor": 13.6}, {"step": "Si* + I* → SiI*", "times": "2", "rev-vdW-DF2": [0.55, 0.62, 5.3, 6.4, 7.2], "r²SCAN+rVV10": [0.53, 0.64, 5.0, 6.2, 7.1], "optB88-vdW": [0.57, 0.58, 5.7, 6.8, 7.5], "RPBE": [0.57, 0.69, 4.6, 5.8, 6.7], "bonds_at_the_saddle": "Si–I 2.60 Å", "log10_prefactor": 11.9}, {"step": "HI* → HI(g)", "times": "4", "rev-vdW-DF2": [0.33, 0.33, 11.5, 11.9, 12.2], "r²SCAN+rVV10": [0.34, 0.34, 11.4, 11.8, 12.2], "optB88-vdW": [0.37, 0.37, 11.0, 11.6, 11.9], "RPBE": [-0.06, 0.0, 13.0, 13.1, 13.1], "log10_prefactor": 14.8}]}]}, "competing_reactions": {"fastest_steps_of_each_reactant_and_ligand": {"Mo((CH3)3CN)2(N(CH3)2)2*": [{"step": "Mo((CH3)3CN)2(N(CH3)2)2* → Mo((CH3)3CN)2(N(CH3)2)* + N(CH3)2*", "values": "as above"}, {"step": "Mo((CH3)3CN)2(N(CH3)2)2* + H* → Mo((CH3)3CN)2(N(CH3)2)* + HN(CH3)2*", "rev-vdW-DF2": [-1.14, 1.59, -2.4, 0.4, 2.4], "r²SCAN+rVV10": [-1.21, 1.73, -4.0, -0.9, 1.3], "optB88-vdW": [-0.95, 1.68, -3.4, -0.4, 1.8], "RPBE": [-1.35, 1.57, -2.3, 0.5, 2.5], "bonds_at_the_saddle": "Mo–N 3.65 Å, N–H 1.45 Å", "log10_prefactor": 14.4}, {"step": "Mo((CH3)3CN)2(N(CH3)2)2* → Mo((CH3)3CN)2(CH3NCH2)(N(CH3)2)* + H*", "rev-vdW-DF2": [0.04, 1.36, -2.2, 0.2, 1.8], "r²SCAN+rVV10": [-0.03, 1.47, -3.3, -0.8, 1.0], "optB88-vdW": [0.07, 1.39, -2.4, 0.0, 1.7], "RPBE": [-0.18, 2.11, -10.1, -6.4, -3.7], "bonds_at_the_saddle": "C–H 1.62 Å", "log10_prefactor": 12.2}, {"step": "Mo((CH3)3CN)2(N(CH3)2)2* → Mo((CH3)3CN)2(N(CH3)2)2(g)", "rev-vdW-DF2": [3.08, 3.08, -8.6, -3.1, 0.7], "r²SCAN+rVV10": [3.47, 3.47, -12.7, -6.5, -2.1], "optB88-vdW": [3.25, 3.25, -10.4, -4.6, -0.5], "RPBE": [0.06, 0.06, 13.0, 13.1, 13.1], "log10_prefactor": 24.0}], "SiH2I2*": [{"step": "SiH2I2* → SiH2I2(g)", "rev-vdW-DF2": [0.64, 0.64, 10.6, 11.6, 12.3], "r²SCAN+rVV10": [0.65, 0.65, 10.5, 11.5, 12.2], "optB88-vdW": [0.71, 0.71, 9.9, 11.0, 11.7], "RPBE": [-0.17, 0.0, 13.0, 13.1, 13.1], "log10_prefactor": 17.2}, {"step": "SiH2I2* → SiHI2* + H*", "values": "as above"}, {"step": "SiH2I2* → SiH2I* + I*", "rev-vdW-DF2": [-1.33, 0.18, 10.6, 10.9, 11.1], "r²SCAN+rVV10": [-1.47, 0.22, 10.2, 10.5, 10.8], "optB88-vdW": [-1.35, 0.23, 10.1, 10.5, 10.7], "RPBE": [-1.36, 0.19, 10.5, 10.8, 11.0], "bonds_at_the_saddle": "Si–I 2.63 Å", "log10_prefactor": 12.5}], "(CH3)3CN*": [{"step": "(CH3)3CN* → CH3C(CH2)(CH3)N* + H*", "rev-vdW-DF2": [-0.4, 1.81, -5.0, -1.9, 0.3], "r²SCAN+rVV10": [-0.52, 1.79, -4.8, -1.7, 0.5], "optB88-vdW": [-0.41, 1.91, -6.0, -2.7, -0.4], "RPBE": [-0.38, 1.85, -5.4, -2.2, 0.0], "bonds_at_the_saddle": "C–H 1.47 Å", "log10_prefactor": 14.1}], "N(CH3)2*": [{"step": "N(CH3)2* → CH3NCH2* + H*", "values": "as above"}]}, "the_precursor_alone": {"about": "One dose and purge of the precursor on the clean face at 400 °C, in rev-vdW-DF2's simulation.", "gases_given_off_less_taken_up_per_nm2": {"CH3NCH2(g)": 9.3, "CH3C(CH2)CH3(g)": 7.7, "H2(g)": 6.6, "Mo((CH3)3CN)2(N(CH3)2)2(g)": -4.7, "(CH3)3CNH2(g)": 1.7, "HN(CH3)2(g)": 0.16, "NH3(g)": 0.027}, "left_on_each_nm2": {"N*": 7.7, "H*": 0.12}, "one_of_its_routes": "3/7 MoSi2(s) + Mo((CH3)3CN)2(N(CH3)2)2(g) → 2/7 Mo5Si3(s) + (CH3)3CNH2(g) + CH3C(CH2)CH3(g) + 2 CH3NCH2(g) + 1/2 H2(g) + N*", "steps": [{"step": "Mo((CH3)3CN)2(N(CH3)2)2(g) → Mo((CH3)3CN)2(N(CH3)2)2*", "values": "as above"}, {"step": "Mo((CH3)3CN)2(N(CH3)2)2* → Mo((CH3)3CN)2(N(CH3)2)* + N(CH3)2*", "values": "as above"}, {"step": "Mo((CH3)3CN)2(N(CH3)2)* → Mo((CH3)3CN)2* + N(CH3)2*", "values": "as above"}, {"step": "Mo((CH3)3CN)2* → Mo((CH3)3CN)* + (CH3)3CN*", "values": "as above"}, {"step": "Mo((CH3)3CN)* → Mo(CH3C(CH2)(CH3)N)* + H*", "values": "as above"}, {"step": "Mo(CH3C(CH2)(CH3)N)* → Mo* + CH3C(CH2)(CH3)N*", "values": "as above"}, {"step": "CH3C(CH2)(CH3)N* → CH3C(CH2)CH3* + N*", "values": "as above"}, {"step": "CH3C(CH2)CH3* → CH3C(CH2)CH3(g)", "values": "as above"}, {"step": "N(CH3)2* → CH3NCH2* + H*", "times": "2", "values": "as above"}, {"step": "(CH3)3CN* + H* → (CH3)3CNH*", "values": "as above"}, {"step": "(CH3)3CNH* + H* → (CH3)3CNH2*", "values": "as above"}, {"step": "(CH3)3CNH2* → (CH3)3CNH2(g)", "values": "as above"}, {"step": "CH3NCH2* → CH3NCH2(g)", "times": "2", "values": "as above"}, {"step": "2 H* → H2*", "times": "1/2", "values": "as above"}, {"step": "H2* → H2(g)", "times": "1/2", "values": "as above"}, {"step": "Mo* → Mo(s)", "values": "as above"}, {"step": "5/7 MoSi2(s) → 1/7 Mo5Si3(s) + Si*", "times": "2", "reaction_energy_eV": {"rev-vdW-DF2": 0.59, "r²SCAN+rVV10": 0.69, "optB88-vdW": 0.53, "RPBE": 0.58}}, {"step": "1/2 Mo(s) + Si* → 1/2 MoSi2(s)", "times": "2", "values": "as above"}]}, "by_thermodynamics": {"about": "Each reactant's most favourable overall reaction by itself or with the film, whatever its rate, among the calculated solids and this network's gases, by rev-vdW-DF2's free energy at 300 °C.", "Mo((CH3)3CN)2(N(CH3)2)2": {"reaction": "13/6 MoSi2(s) + Mo((CH3)3CN)2(N(CH3)2)2(g) → Si3N4(s) + 19/6 MoC(s) + 4/3 SiC(s) + 15/2 CH4(g)", "electronic energy, and free energy at 200, 300 and 400 °C with each gas at 1 bar, in eV": {"rev-vdW-DF2": [-10.04, -14.23, -14.95, -15.66], "r²SCAN+rVV10": [-10.97, -15.16, -15.88, -16.59], "optB88-vdW": [-10.77, -14.96, -15.68, -16.39], "RPBE": [-8.23, -12.43, -13.14, -13.85]}, "agreement": "The functionals agree on the sign at 300 °C, where they differ by up to 2.74 eV, or 18% of its mean size."}, "SiH2I2": {"reaction": "SiH2I2(g) → 1/2 Si(s) + 1/2 SiI4(g) + H2(g)", "electronic energy, and free energy at 200, 300 and 400 °C with each gas at 1 bar, in eV": {"rev-vdW-DF2": [-0.11, -0.29, -0.32, -0.35], "r²SCAN+rVV10": [-0.06, -0.24, -0.27, -0.3], "optB88-vdW": [-0.1, -0.27, -0.3, -0.34], "RPBE": [0.06, -0.11, -0.14, -0.17]}, "agreement": "The functionals agree on the sign at 300 °C, where they differ by up to 0.18 eV, or 70% of its mean size."}}, "decomposition_in_the_gas": {"method": "Single points in Gaussian bases in our DFT code, on PBE0-D3(BJ) structures, for the single steps that a search with the learned potential OrbMol-v2 found likeliest. Saddles have transition-state theory's rates, and bonds that break without one a ceiling, from rejoining at every collision. The rates are for 10 Pa of the vapour in 100 Pa of N2, and are forward ones alone, so less is lost where the products rejoin. Surfaces, chains and routes of several steps aren't counted, and can be far faster. Against 5 measured rates of silanes' and aluminium alkyls' eliminations at high pressure, the rates were off by a mean factor of 18.1 in ωB97M-V, 19.8 in PBE0-D3(BJ) and 86.0 in r²SCAN-D4. As free-energy barriers, in ωB97M-V, 8 differences between them of over 0.2 eV (0.68 on average) were 29% off, and 100% had the right sign. So ωB97M-V missed our pass mark (tenfold, with differences under 50% off and 85% right in sign). No transition metal's rate was checked, nor the slowing at low pressure. These rates aren't in the simulation.", "Mo((CH3)3CN)2(N(CH3)2)2": {"fastest_at_400_°C": "Mo((CH3)3CN)2(N(CH3)2)2 → Mo(CH3C(CH3)N)((CH3)3CN)(N(CH3)2)2 + CH3", "log10 of a ceiling on the calculated channels' forward rate per second at 200, 300 and 400 °C": {"ωB97M-V": [-6.4, -2.9, 0.1], "PBE0-D3(BJ)": [-5.2, -2.0, 0.5], "r²SCAN-D4": [-5.2, -1.6, 1.5], "ωB97M(2)": [-6.3, -3.0, -0.6]}}, "SiH2I2": {"fastest_at_400_°C": "SiH2I2 → SiHI + HI", "log10 of the calculated channels' forward rate per second at 200, 300 and 400 °C": {"ωB97M-V": [-13.2, -8.7, -5.7], "PBE0-D3(BJ)": [-14.2, -9.5, -6.2], "r²SCAN-D4": [-14.1, -9.3, -6.1], "ωB97M(2)": [-13.8, -9.3, -6.1], "CCSD(T)": [-13.5, -9.0, -5.8]}}}}, "simulated_growth": {"about": "Simulated every 25 °C. Growth is the metal's atoms a nm² in the last cycle, and counts from 0.15. It's unlimited, as in chemical vapour deposition, if it's over 30 or if a dose of the precursor by itself still deposits over a quarter as much after 200 to 1,900 s of it, on the shared steps, which lack any traps or routes that this cycle's add. That deposit may then still be changing, by tenfold or more. What one reactant deposits otherwise is named at about that share, and etching is a net loss of the metal. Such rates assume an endless supply of gas. Self-limited growth needn't be saturated, since the cycle may clear the residues that stop a reactant by itself. A window is where growth is self-limited, the metal's share of the deposit is within 9 at.% of the film's, the precursor doesn't go on depositing with its residues, and no foreign solid is named. One is named only if it's favoured at the end of every dose (in unlimited growth, of the precursor's), among the elements and the incomplete set of compounds, nearly all binary, that were calculated. The face also has to hold over one atom a nm² of each of its foreign elements, even if only in whole ligands, so a solid may be favoured within a window too. Of several, the one that gains most for each of its atoms is named, though another may be more stable. All four functionals put every checked deposition from a halide, a carbonyl or RuO4 too far uphill, by about half of its enthalpy's mean size, so a lack of growth, or etching, may be false even where they agree.", "doubt": "Any metal from the precursor by itself grows at this compound face's rates, though it would soon cover the face, so such growth may be false. The precursor's carbon has no sink in the model's main runs, so any that stays shuts the face, and limits the growth by assumption. A lack of deposition by the precursor alone, or a window's upper end, is therefore no sign that it's stable. In the other limit, if its carbon can also become graphite with no barrier, which may be too easy, the precursor alone first goes on depositing at 500 °C in rev-vdW-DF2. Only bare C atoms and chains become graphite, so any other fragments can jam the face, and delay that by over 100 K. Near or below the simulated amounts of N* and Si*, DFT's layers rebuild the face or react, so their saturation is unsure, and a real face may go on reacting.", "rev-vdW-DF2": {"outcomes": {"50 to 475 °C": "no growth of MoSi2, with solid Si3N4 favoured", "500 to 650 °C": "unlimited growth, with solid Si3N4 favoured; the precursor by itself deposits more if its residues can form MoN"}, "°C": [100, 150, 200, 250, 300, 350, 400], "Mo in a cycle": [0, 0, 0, 0.017, 0, 0, 0.0058], "Si in a cycle": [0, 0.0055, 0.0057, 0.033, 0.0054, 0, 0.012], "Mo from the precursor alone, with no sink for its carbon": [0, 0, 0.011, 0.011, 0.011, 0, 0], "Mo from the precursor alone, if its residues can form solids, and its carbon graphite, with no barrier": [0, 0, 0.028, 0.023, 0.015, 0.0059, 0], "still_changing_in_the_last_cycle": "275 °C", "earlier_cycles_that_did_grow_where_the_last_doesn't,_if_ten_or_more": {"300 °C": 10, "325 °C": 15}, "C left in broken ligands by its first dose": [0, 0, 0, 0.0056, 0], "at_400_°C_where_the_cycles_give_no_growth": {"left_on_each_nm2": {"Si*": 15, "N*": 10, "H*": 0.062}, "most_limiting_step": "2 N* → N2*, in the dose and purge of SiH2I2. Its barrier on the bare face is 2.81 eV. Made ten times faster both ways, it raises the growth a few cycles later from 0.0058 to 0.032, the most of 26 tried that pile up no residue. Over the last 20 of 200 more cycles the mean growth is 0.037 with that haste, and 0.0058 without."}}, "r²SCAN+rVV10": {"outcomes": {"50 to 225 °C": "no growth of MoSi2, with solid Si3N4 favoured", "250 to 300 °C": "no growth of MoSi2, with solid Si3N4 favoured; the precursor by itself deposits more if its residues can form MoN", "325 to 525 °C": "no growth of MoSi2, with solid Si3N4 favoured", "550 to 650 °C": "unlimited growth, with solid Si3N4 favoured; the precursor by itself deposits more if its residues can form MoN"}, "°C": [100, 150, 200, 250, 300, 350, 400], "Mo in a cycle": [0, 0, 0, 0.016, 0, 0, 0], "Si in a cycle": [0, 0, 0, 0, 0, 0.017, 0], "Mo from the precursor alone, with no sink for its carbon": [0, 0, 0.021, 0.025, 0.0056, 0, 0], "the same if its residues can form solids": [0, 0, 0.025, 0.18, 0.85, 0, 0], "Mo from the precursor alone, if its residues can form solids, and its carbon graphite, with no barrier": [0, 0, 0.025, 0.18, 0.85, 0, 0], "still_changing_in_the_last_cycle": "250 to 275 °C", "earlier_cycles_that_did_grow_where_the_last_doesn't,_if_ten_or_more": {"275 °C": 13, "300 °C": 12, "400 °C": 11}, "C left in broken ligands by its first dose": [0.03, 0.4, 0.033, 0, 0, 0, 0], "at_400_°C_where_the_cycles_give_no_growth": {"left_on_each_nm2": {"Si*": 17, "N*": 11}, "most_limiting_step": "None was found within a few cycles, but making 2 N* → N2* ten times faster both ways helps later. Over the last 20 of 200 more cycles the mean growth is 0.0035 with that haste, and 0.0006 without. No other step was followed so long."}}, "optB88-vdW": {"outcomes": {"50 to 500 °C": "no growth of MoSi2, with solid Si3N4 favoured", "525 to 650 °C": "unlimited growth, with solid Si3N4 favoured; the precursor by itself deposits more if its residues can form MoN"}, "°C": [100, 150, 200, 250, 300, 350, 400], "Mo in a cycle": [0, 0, 0, 0.0083, 0.0079, 0, 0], "Si in a cycle": [0, 0, 0, 0.016, 0.016, 0, 0], "Mo from the precursor alone, with no sink for its carbon": [0, 0, 0.023, 0.0055, 0.011, 0.021, 0], "Mo from the precursor alone, if its residues can form solids, and its carbon graphite, with no barrier": [0, 0, 0.027, 0.012, 0.025, 0.006, 0], "still_changing_in_the_last_cycle": "250 and 300 to 325 °C", "earlier_cycles_that_did_grow_where_the_last_doesn't,_if_ten_or_more": {"325 °C": 25, "350 °C": 12}, "C left in broken ligands by its first dose": [0, 0, 0, 0, 0.011], "at_400_°C_where_the_cycles_give_no_growth": {"left_on_each_nm2": {"Si*": 15, "N*": 11, "H*": 0.18}, "most_limiting_step": "2 N* → N2*, in the dose and purge of SiH2I2. Its barrier on the bare face is 2.87 eV. Made ten times faster both ways, it raises the growth a few cycles later from 0.0019 to 0.0051, the most of 27 tried that pile up no residue. Over the last 20 of 200 more cycles the mean growth is 0.011 with that haste, and 0.0017 without."}}, "RPBE": {"outcomes": {"50 to 650 °C": "no growth of MoSi2"}, "°C": [100, 150, 200, 250, 300, 350, 400], "Mo in a cycle": [0, 0, 0, 0, 0, 0, 0], "Si in a cycle": [0, 0, 0, 0, 0, 0, 0], "Mo from the precursor alone, with no sink for its carbon": [0, 0, 0, 0, 0, 0, 0], "Mo from the precursor alone, if its residues can form solids, and its carbon graphite, with no barrier": [0, 0, 0, 0, 0, 0, 0], "C left in broken ligands by its first dose": [0, 0, 0, 0, 0, 0, 0], "at_400_°C_where_the_cycles_give_no_growth": {"left_on_each_nm2": {"Si*": 2.6, "I*": 0.61, "H*": 0.096}, "most_limiting_step": "Mo((CH3)3CN)2(N(CH3)2)2* → Mo((CH3)3CN)2(N(CH3)2)* + N(CH3)2*, in the dose and purge of Mo((CH3)3CN)2(N(CH3)2)2. Its barrier on the bare face is 0.23 eV. Made ten times faster both ways, it raises the growth a few cycles later from 9e-08 to 7.7e-07, the most of 30 tried that pile up no residue. Over the last 20 of 200 more cycles the mean growth is 7.7e-07 with that haste, and 8.6e-08 without."}}, "rev-vdW-DF2, if every adsorbate crowds every other": {"50 to 275 °C": "no growth of MoSi2, with solid Si3N4 favoured", "300 to 375 °C": "no growth of MoSi2, with solid Si3N4 favoured; the precursor by itself deposits more if its residues can form MoN", "400 to 450 °C": "no growth of MoSi2, with solid Si3N4 favoured", "475 °C": "unlimited growth, with solid Si3N4 favoured", "500 to 650 °C": "unlimited growth, with solid Si3N4 favoured; the precursor by itself deposits more if its residues can form MoN"}, "rev-vdW-DF2, if a metal atom can join or leave the film with one halogen, as at a kink": {"50 to 475 °C": "no growth of MoSi2, with solid Si3N4 favoured", "500 to 650 °C": "unlimited growth, with solid Si3N4 favoured; the precursor by itself deposits more if its residues can form MoN"}}, "one_simulated_cycle": {"about": "Cycle 100 of rev-vdW-DF2's simulation at 400 °C, on each nm². Only the largest amounts are given.", "doses": [{"dose": "Mo((CH3)3CN)2(N(CH3)2)2", "gases_given_off_less_taken_up": {"H2(g)": 0.022, "CH3NCH2(g)": 0.012, "CH3C(CH2)CH3(g)": 0.012, "Mo((CH3)3CN)2(N(CH3)2)2(g)": -0.0058}, "left_after_its_purge": {"Si*": 15, "N*": 10}, "change_in_solids": {}}, {"dose": "SiH2I2", "gases_given_off_less_taken_up": {"SiH2I2(g)": -0.18, "SiI2(g)": 0.17, "H2(g)": 0.16, "HI(g)": 0.026}, "left_after_its_purge": {"Si*": 15, "N*": 10, "H*": 0.062}, "change_in_solids": {}}]}, "simulated_window_up_to_400_°C": {"rev-vdW-DF2": "none", "r²SCAN+rVV10": "none", "optB88-vdW": "none", "RPBE": "none", "agreement": "No functional has one.", "rev-vdW-DF2, if every adsorbate crowds every other": "none", "rev-vdW-DF2, if a metal atom can join or leave the film with one halogen, as at a kink": "none"}}